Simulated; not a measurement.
{"material": "amorphous Ge₁₇Te₆₄Se₁₉", "nominal_atomic_percent": {"Ge": 17.0, "Se": 19.0, "Te": 64.0}, "how_its_cells_were_made": "A learned potential (a NEP) cooled 6 melts of about 100 atoms (starting temperature 1200 K) at 0.7 K/ps, under 0.3 GPa, and another, PET-MAD, annealed them. VASP, in r²SCAN+rVV10 without spin, then relaxed each glass's atoms and volume at 0 K. The melts were cooled under a load, which was chosen to bring six trial glasses near their measured densities. So fast a quench leaves more disorder than a real glass has, and the composition may really crystallise or unmix.", "cell": "Number 2 of 6. One cell's values scatter about the glass's.", "atoms_in_the_cell": {"Ge": 17, "Se": 19, "Te": 64}, "structure": {"method": "A learned potential's quench, last relaxed in r²SCAN+rVV10 by our DFT code.", "cubic_cell_side_angstrom": 15.116, "positions_angstrom": {"Ge": [[9.68, 2.16, 0.57], [5.92, 2.38, 0.59], [4.88, 5.41, 1.34], [14.52, 14.77, 8.51], [9.62, 9.35, 11.51], [3.3, 6.56, 13.45], [1.47, 9.87, 6.66], [9.53, 7.19, 10.24], [13.46, 11.43, 0.45], [5.26, 12.59, 14.95], [5.32, 3.65, 7.63], [6.46, 6.59, 8.39], [4.83, 10.71, 5.86], [1.68, 5.4, 11.03], [6.26, 8.08, 11.57], [8.11, 11.8, 5.28], [0.1, 7.51, 4.19]], "Se": [[8.21, 13.24, 3.38], [6.77, 9.9, 4.74], [4.86, 7.91, 9.64], [3.33, 8.86, 5.56], [8.46, 7.85, 8.2], [7.82, 6.3, 11.75], [14.59, 8.69, 6.15], [3.73, 4.7, 12.05], [1.36, 7.39, 12.37], [6.27, 4.53, 14.7], [2.72, 6.15, 0.59], [15.01, 3.87, 11.63], [1.25, 0.12, 9.9], [12.47, 11.57, 13.46], [6.19, 13.93, 13.28], [6.62, 4.48, 9.46], [7.38, 10.18, 11.71], [5.05, 8.14, 13.63], [7.71, 0.85, 0.61]], "Te": [[1.88, 5.84, 8.45], [12.1, 2.84, 6.62], [9.51, 14.98, 4.81], [9.81, 4.03, 7.61], [13.93, 3.82, 0.33], [0.13, 3.93, 5.13], [2.86, 3.01, 8.34], [9.05, 14.32, 11.01], [9.38, 11.72, 14.77], [4.08, 11.32, 11.28], [11.66, 11.85, 2.31], [8.09, 2.15, 4.26], [14.05, 12.25, 8.32], [1.02, 9.29, 2.5], [1.24, 13.31, 13.66], [5.81, 10.95, 8.31], [6.19, 1.31, 6.88], [10.11, 3.66, 13.61], [10.91, 11.15, 10.2], [14.27, 4.52, 7.75], [10.97, 5.02, 9.99], [5.69, 5.72, 6.07], [13.75, 1.84, 2.34], [13.22, 0.76, 13.74], [7.17, 13.17, 7.32], [10.19, 14.69, 8.53], [14.03, 12.03, 3.94], [0.02, 0.64, 6.15], [1.43, 12.47, 6.22], [1.04, 1.71, 12.26], [5.66, 7.65, 2.37], [1.36, 2.2, 2.74], [10.54, 8.47, 5.31], [7.01, 11.01, 0.95], [1.5, 11.93, 10.05], [3.88, 0.21, 8.02], [10.63, 9.14, 14.01], [12.0, 9.05, 8.78], [5.63, 1.92, 11.33], [2.0, 2.54, 15.02], [10.5, 11.07, 6.1], [13.09, 14.56, 4.79], [13.12, 6.07, 3.66], [14.43, 8.94, 0.38], [8.67, 7.19, 14.85], [8.47, 1.81, 11.45], [11.22, 0.05, 0.47], [11.93, 8.5, 2.87], [11.52, 5.22, 0.37], [2.05, 5.87, 4.81], [12.88, 14.05, 11.71], [1.52, 9.34, 9.19], [4.09, 14.26, 1.5], [4.88, 14.48, 10.69], [4.81, 3.23, 2.83], [8.46, 7.63, 2.45], [9.94, 3.61, 2.75], [0.35, 12.96, 1.21], [13.78, 8.22, 10.69], [12.24, 6.81, 12.51], [4.19, 0.83, 14.31], [12.45, 0.92, 9.61], [3.08, 11.24, 13.91], [3.84, 12.76, 4.67]]}}, "density": {"method": "The volume that VASP's r²SCAN+rVV10 gave after the learned potential's quench.", "known_error": "It was about 4% under the measured density in 32 chalcogenide glasses and films.", "g_per_cm3": 5.24}, "thermal_conductivity": {"method": "Calculated by the harmonic theory of Allen and Feldman, in r²SCAN+rVV10 without spin, by our plane-wave PAW DFT code. That relaxed the cell's atoms again at its volume, to 0.003 eV/Å, and found its force constants by perturbation theory, at 300 eV and Γ. They were interpolated to 4×4×4 wavevectors. The long-ranged forces of the Born charges are left out in this cell, where the filled and empty levels at that k-point, which may be a defect's, lie within 0.5 eV, and the levels there are smeared by 0.05 eV. A mode's diffusivity sums its couplings to the others by the heat flux, and we gave that sum's delta function a Gaussian's standard deviation of 0.28 meV, which is four spacings of the lower half of the modes. The modes have Bose–Einstein statistics, and the structure is frozen at every temperature. Anharmonicity, the long free paths of sound waves, any electrons' heat and a film's interfaces are left out.", "known_error": "It usually reads low, and it failed its check on changes. For about 35 chalcogenide glasses and films at room temperature, it gave a median of about 0.75 of the measured value, and 0.6 to 1.15 for eight in ten. Most bulk selenides read about 0.7, as did Ge₂Sb₂Te₅, the best-measured film, while one laboratory's films and two Te-rich glasses mostly read high. It followed the changes among bulk Ge–Ga–Se glasses, but among like tellurides it did worse than assuming none. Other temperatures are unchecked, and many such glasses soften or crystallise below 600 K.", "at_300_k_w_per_m_k": 0.121, "along_x_y_and_z_at_300_k_w_per_m_k": [0.128, 0.116, 0.118], "by_temperature_w_per_m_k": {"100 K": 0.115, "150 K": 0.118, "200 K": 0.12, "250 K": 0.12, "300 K": 0.121, "400 K": 0.121, "500 K": 0.121, "600 K": 0.121}}, "run_times": ["r²SCAN+rVV10 relaxation, perturbation theory and Allen–Feldman sums in our DFT code (100 atoms): 3,241 s on 16 vCPUs (AMD EPYC)."]}